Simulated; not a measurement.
{"formula": "C", "space_group": "Fd-3m", "property": "the elastic constants, and the bulk, shear and Young's moduli", "method": {"name": "small strains, starting from the crystal as relaxed in vdW-DF2", "program": "VASP 6.6.1", "run_in": "vdW-DF2", "as_run": ["VASP strained the relaxed crystal, in vdW-DF2."], "in_general": "The cell is strained slightly along each independent direction, its atoms are relaxed, and the elastic constants are read from the stresses, in the ground state's own method and magnetic order. The moduli are Hill's means for a dense polycrystal at 0 K. They say how a perfect crystal gives at first, and nothing of when it yields or breaks. Our DFT code, VASP or ABINIT gives the forces and stresses, and our own scripts fit the constants to them. Outside our DFT code they also relax the atoms, and they correct VASP's stress for its cutoff."}, "notes": ["VASP strained the relaxed crystal, in vdW-DF2."], "values": {"bulk_modulus_in_GPa": 400, "shear_modulus_in_GPa": 498, "Young's_modulus_in_GPa": 1056}, "structure": {"origin_choice": 2, "cell": {"a": 3.604}, "sites": [["C", "8a", 0.125, 0.125, 0.125]], "relaxed_in": "vdW-DF2", "starting_structure": "a measured one from the Crystallography Open Database"}, "notes_on_the_results": {"notes": ["Elastic constants in GPa (atoms relaxed under strains of about 1%): C₁₁ = 1017, C₁₂ = 91.8, C₄₄ = 522.", "A polycrystal, by Hill's mean: bulk modulus 400 GPa, shear modulus 498 GPa, Young's modulus 1056 GPa, Poisson's ratio 0.06."]}, "run_times": {"this_calculation": ["The learned potential PET-OMat, finite-difference Hessian to precondition DFT's relaxation, 2 runs (2 atoms): 8 s each on 4 vCPUs (AMD EPYC).", "VASP, vdW-DF2 relaxation in a fixed cell for the elastic constants, 2 runs (2 atoms, 11×11×11 k-mesh, 2 steps): 13 to 18 s each on 16 vCPUs.", "Together these used 9.3 vCPU-minutes."]}}